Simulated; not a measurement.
{"formula": "Tl2HgBe2Cl6", "space_group": "P-1", "property": "electric field gradients and quadrupole couplings", "method": {"name": "r²SCAN+rVV10", "program": "dft", "known_error": "These runs use's own PAW data, which differ from the ground state's."}, "notes": ["The gradients are for atoms at rest. Vzz is the tensor's principal value of largest size. A coupling is the size of eQVzz/h, for the isotope's tabulated quadrupole moment Q (Stone, IAEA, INDC(NDS)-0833, 2021). A site's number counts its element's sites in the structure's order.", "Spin–orbit coupling is left out, which can move the gradients at and beside Tl and Hg. In our tests it moved some heavy elements' by next to nothing, and Bi's in Bi₂Se₃ by over half.", "We haven't compared a gradient at Tl and Hg with measurement, so the known error doesn't cover it.", "The remaining notes are on the crystal's structure and ground state.", "Without spin–orbit coupling, the gap in r²SCAN+rVV10 of a halide of Tl or Pb is typically about 10% too narrow.", "With spin–orbit coupling a gap in r²SCAN+rVV10 is usually too narrow, so it needn't be nearer the real one than the gap without."], "caution": "The crystal's structure or ground state is in some doubt; see the notes after the results.", "structure": {"cell": {"a": 6.05, "b": 6.945, "c": 7.551, "alpha": 97.19, "beta": 80.74, "gamma": 76.65}, "sites": [["Tl", "2i", 0.3798, 0.7883, 0.2386], ["Hg", "1a", 0, 0, 0], ["Be", "2i", 0.1632, 0.3257, 0.4364], ["Cl", "2i", 0.2018, 0.1133, 0.59], ["Cl", "2i", 0.1834, 0.5889, 0.588], ["Cl", "2i", 0.3731, 0.2581, 0.1967]], "relaxed_in": "r²SCAN+rVV10", "starting_structure": "a calculated one from the Alexandria database"}, "values": {"sites": {"Tl": {"Vzz_1e21_V_per_m2": -4.64, "asymmetry": 0.44}, "Hg": {"Vzz_1e21_V_per_m2": 3.33, "asymmetry": 0.71, "Vzz_axis": "at 30° to its shortest bond (to Tl)", "isotope": "201Hg", "quadrupole_coupling_size_MHz": 31.1, "highest_NQR_line_MHz": 16.8}, "Be": {"Vzz_1e21_V_per_m2": -0.28, "asymmetry": 0.77, "isotope": "9Be", "quadrupole_coupling_size_MHz": 0.361, "highest_NQR_line_MHz": 0.197}, "Cl1": {"Vzz_1e21_V_per_m2": 6.94, "asymmetry": 0.2, "isotope": "35Cl", "quadrupole_coupling_size_MHz": 13.7, "highest_NQR_line_MHz": 6.9}, "Cl2": {"Vzz_1e21_V_per_m2": -7.98, "asymmetry": 0.14, "isotope": "35Cl", "quadrupole_coupling_size_MHz": 15.8, "highest_NQR_line_MHz": 7.91}, "Cl3": {"Vzz_1e21_V_per_m2": 9.1, "asymmetry": 0.52, "isotope": "35Cl", "quadrupole_coupling_size_MHz": 18.0, "highest_NQR_line_MHz": 9.39}}}, "ground_state": {"method": "r²SCAN+rVV10", "program": "dft", "energy_above_hull_meV_per_atom": 66, "magnetic_order": "none"}, "notes_on_the_results": {"notes": ["The remaining notes are on the crystal's structure and ground state.", "The crystal's relaxation moved far from the starting structure.", "Started from a learned potential's guess instead, DFT relaxes the crystal into another form, with space group P-1 and 27.14 Å³ per atom, which is 6 meV per atom lower, and which the energy above the hull doesn't count."]}, "run_times": {"this_property": ["r²SCAN+rVV10 single point with electric field gradients (11 atoms, 144 k-points): 24 s on 4 vCPUs (Intel Xeon)."]}}